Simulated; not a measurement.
{"formula": "Ta3VC2As2", "space_group": "P3m1", "property": "plasma frequency and Fermi velocity", "method": {"name": "r²SCAN", "program": "The DFT code and BoltzTraP2 26.3.1", "known_error": "In our tests on 28 metals, its plasma frequencies missed the measured ones by 13% in the median and were mostly too high, most of all in the magnets Fe and FeSn, at 1.7 and 2.6 times the measured."}, "notes": ["BoltzTraP2 interpolated the bands from 216 irreducible k-points. The sums over the Fermi surface are at 300 K, without spin–orbit coupling. The plasma frequency is Drude's, unscreened. All electrons are taken to have one mean free path λ, which isn't calculated. Correlations that make electrons heavier are left out."], "structure": {"cell": {"a": 3.29, "c": 11.624}, "sites": [["Ta", "1a", 0, 0, 0], ["Ta", "1a", 0, 0, 0.3194], ["Ta", "1b", "1/3", "2/3", 0.514], ["V", "1b", "1/3", "2/3", 0.8212], ["C", "1c", "2/3", "1/3", 0.4166], ["C", "1c", "2/3", "1/3", 0.9041], ["As", "1a", 0, 0, 0.6734], ["As", "1b", "1/3", "2/3", 0.1602]], "relaxed_in": "r²SCAN", "starting_structure": "a calculated one from the Open Quantum Materials Database"}, "values": {"plasma_frequency_eV": 4.59, "rms_fermi_velocity_1e5_m_per_s": 5.54, "resistivity_times_mean_free_path_1e-16_ohm_m2": 13.4, "lowest_plasma_frequency_eV": 4.46, "highest_plasma_frequency_eV": 4.84, "resistivity_times_mean_free_path_along_best_axis_1e-16_ohm_m2": 12.8, "resistivity_times_mean_free_path_along_worst_axis_1e-16_ohm_m2": 13.7}, "ground_state": {"method": "r²SCAN", "program": "dft", "energy_above_hull_meV_per_atom": 25, "magnetic_order": "none"}, "notes_on_the_results": {"notes": ["The plasma frequency is 4.46 eV in the ab plane and 4.84 along c, with a root mean square of 4.59. On their own k-mesh, these sums have 0.36 states per eV and atom at the Fermi level.", "The resistivity times λ is 13.7 × 10⁻¹⁶ Ω m² in the ab plane and 12.8 along c, with a harmonic mean of 13.4."]}, "run_times": {"this_property": ["r²SCAN single point with band energies (8 atoms, 576 k-points, bands at 88 k-points): 19 s on 4 vCPUs (AMD EPYC).", "r²SCAN single point with band energies, 2 runs (8 atoms, 576 k-points): 11 s (bands at 216 k-points) and 16 s (bands at 320 k-points) on 16 vCPUs (AMD EPYC).", "BoltzTraP2, band interpolation and Boltzmann transport, 2 runs (8 atoms, 4 bands): 4 s (216 irreducible k-points) and 5 s (88 irreducible k-points) on 4 vCPUs (AMD EPYC).", "Together these used 9.1 vCPU-minutes."]}}